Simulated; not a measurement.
{"formula": "C7H4FeN2O6", "space_group": "Pna2_1", "property": "effective masses", "method": {"name": "r²SCAN+rVV10 without spin–orbit coupling or phonons, as the bare bands' conductivity masses, averaged over each edge's carriers at 300 K", "program": "The DFT code and BoltzTraP2 26.3.1"}, "notes": ["A carrier's mass is the harmonic mean over directions.", "The distance to the next band is the least at one k-point, among the states within 0.1 eV of the edge.", "The moments are held in their order, which a real crystal may have lost at 300 K. Another order, even of nearly the same energy, can halve or double a heavy mass.", "Values are capped at 50 mₑ. A heavier mass is only rough, and the interpolation's noise can make it far too light.", "Coordinates of k are in the reciprocal axes of the conventional cell.", "The remaining notes are on the crystal's structure and ground state.", "Without a U, the gap in r²SCAN+rVV10 of a compound with moments on an open d shell can be several times too narrow.", "r²SCAN+rVV10 can choose the wrong magnetic order, or give one to a crystal that really has none."], "caution": "Some of these results are doubtful; see the notes after them.", "structure": {"cell": {"a": 8.958, "b": 8.493, "c": 11.486}, "sites": [["Fe", "4a", 0.109, 0.0718, 0.0016], ["C", "4a", 0.014, 0.6487, 0.2017], ["C", "4a", 0.0067, 0.8017, 0.1622], ["C", "4a", 0.106, 0.5435, 0.142], ["C", "4a", 0.1307, 0.7392, 0.5656], ["C", "4a", 0.1792, 0.8086, 0.4473], ["C", "4a", 0.1679, 0.7364, 0.015], ["C", "4a", 0.2514, 0.2945, 0.4119], ["O", "4a", -0.0199, 0.1963, 0.1136], ["O", "4a", 0.0923, 0.9092, 0.4029], ["O", "4a", 0.1638, 0.2032, 0.3519], ["O", "4a", 0.204, 0.6259, 0.6044], ["O", "4a", 0.2007, 0.2602, 0.9055], ["O", "4a", 0.267, 0.4347, 0.3839], ["N", "4a", 0.0845, 0.8485, 0.0678], ["N", "4a", 0.1822, 0.5875, 0.0479], ["H", "4a", 0.0605, 0.1095, 0.7051], ["H", "4a", 0.0501, 0.3871, 0.7769], ["H", "4a", 0.117, 0.4222, 0.1701], ["H", "4a", 0.1596, 0.0921, 0.3795]], "relaxed_in": "r²SCAN+rVV10", "starting_structure": "a measured one from the Crystallography Open Database"}, "values": {"electron_mass_mₑ": 23, "electron_masses_by_direction_mₑ": {"along c": 13, "along b": 23, "along a": "over 50"}, "electron_density_of_states_mass_mₑ": 19, "effective_density_of_conduction_states_at_300_K_per_cm3": 2e+21, "conduction_bottom_at": "zone-boundary point k = (0.5, 0, 0)", "distance_to_the_next_conduction_band_of_its_spin_eV": 0.0, "hole_mass_mₑ": "over 50", "hole_masses_by_direction_mₑ": {"along c": "over 50", "along b": "over 50", "along a": "over 50"}, "hole_density_of_states_mass_mₑ": 25, "effective_density_of_valence_states_at_300_K_per_cm3": 3.1e+21, "valence_top_at": "zone-boundary point k = (0.5, 0, 0)", "distance_to_the_next_valence_band_of_its_spin_eV": 0.0}, "ground_state": {"method": "r²SCAN+rVV10", "program": "dft", "energy_above_hull_meV_per_atom": 198, "magnetic_order": "antiferromagnetic"}, "notes_on_the_results": {"notes": ["Electrons, whose edge lies at the zone-boundary point k = (0.5, 0, 0): 12.6 mₑ along c, 22.7 along b and 180 along a, with a harmonic mean of 23.3. Their density-of-states mass, with all bands and valleys, is 18.6 mₑ. At the edge's own wavevector, the next band of its spin lies 0.01 eV higher. Among the states within 0.1 eV of the edge, that vertical distance falls to zero.", "Holes, whose edge lies at the zone-boundary point k = (0.5, 0, 0): 340 mₑ along c, 410 along b and 970 along a, with a harmonic mean of 470. Their density-of-states mass, with all bands and valleys, is 24.8 mₑ. At the edge's own wavevector, the next band of its spin lies 0.02 eV lower. Among the states within 0.1 eV of the edge, that vertical distance falls to zero.", "The gap of these bands, 0.88 eV, is well under HSE06's, 1.82, but HSE06 can overstate the gaps of such compounds, so either may be the nearer.", "The interpolation failed our checks on a uniform k-mesh of 72 points, so these masses are from one of 200, with any finer points near the band edges.", "A check of the slopes at some points suggests that the interpolation makes the holes about 9% too heavy.", "The remaining notes are on the crystal's structure and ground state.", "Its volume ends 7% smaller and its cell's b ends 7% shorter than in the measured structure from which it began. The calculation leaves out thermal and zero-point expansion."], "on_the_method": {"known_error": "We have no test on magnets or on bands as narrow as its electrons' and holes', whose masses depend strongly on the functional, and whose real carriers often hop as small polarons."}}, "run_times": {"this_property": ["r²SCAN+rVV10 single point with band energies, 10 runs (80 atoms, 54 k-points, spin-polarised): from 64 s (bands at 1 k-point) to 15 min (bands at 320 k-points) on 16 vCPUs (AMD EPYC), summing to 76 min.", "BoltzTraP2, band interpolation and Boltzmann transport, 2 runs (80 atoms, 20 bands): 3 s (147 irreducible k-points) and 9 s (966 irreducible k-points) on 4 vCPUs (AMD EPYC).", "Together these used 20 vCPU-hours."]}}